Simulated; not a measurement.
{"material": "amorphous Ti₀.₉Ta₀.₁O₂.₀₅ on monolayer MoSe₂", "family": "amorphous insulators on monolayer channels", "design": {"channel": "MoSe2", "host": "Ti", "guest": "Ta", "share": 0.1, "nitrogen": 0}, "what": "one periodic stack of amorphous Ti₀.₉Ta₀.₁O₂.₀₅ and monolayer MoSe₂, with two interfaces", "formula": "Mo12Ta4Ti36H8O86Se24", "method": "A stack is periodic, with one perfect trigonal prismatic sheet of 12 formula units between the two faces of a film of the insulator. The film was melted and quenched alone by the learned potential PET-MAD, with every mass set to 25 u, and four hydrogens on each face, which extra anions balance (two H₂O in an oxide). Restraints kept it within 21 Å, the anions apart, and each hydrogen on an anion near its face. That potential, with D3's dispersion, laid the sheet on the film and set the stack's height. Then r²SCAN+rVV10 relaxed its atoms for up to about eight steps at Γ, and r²SCAN at one other k-point lined up the sheet and the film's middle by the potentials at their atoms. The insulator's edges are medians over 6 cells of the glass alone, which PET-MAD quenched and r²SCAN relaxed. They are from PBE0 with 1/ε∞ of exact exchange, in one snapshot of PET-MAD's zero-point and 300 K vibrations. The sheet is cut from the 2H crystal, as r²SCAN+rVV10 relaxes that. Its edges are the free sheet's in HSE06, each moved as spin–orbit coupling moves r²SCAN's. The code is our DFT code, but for the crystal, the spin–orbit shifts and the glass's ε∞, which are VASP's.", "check_against_measurements": {"summary": "This method failed its check, against 20 barriers for holes by photoemission on MoS₂ and WS₂ of one or more layers. A change of insulator was 1.31 eV off (root mean square), where 0.5 was allowed and predicting no change gives 1.28. The values were 1.0 eV off, and the worst, one each of TiO₂ and ZnO, 2.5 eV. Three changes of channel on silica were 0.95 eV off, against 0.57. Six conduction edges by internal photoemission were from 0.4 eV too low to 1.4 eV too high. These figures are from before hydrogen was tethered to the anions in the melt. The channel's gap, which the barrier for electrons subtracts, is unchecked, as are the density, the permittivity and the bonds.", "properties": {}}, "caveats": ["The barriers rest on the dipoles of the film's faces, which the potential and the assumed amount of hydrogen set, and the standard errors leave that out. The potential feels no long-range field, and nothing keeps a film unpolarised. So a stack's barriers are for the film's middle, between faces whose own can differ by 2 eV. An insulator that is grown on a sheet may meet it quite differently, and its screening of the sheet's gap isn't included.", "A stack has a gap if r²SCAN gives it over 0.3 eV at its one k-point. The others are averaged in, and the mean is unsound if they are the majority.", "By our own rule, a cell is partly crystallised if its cations' strongest Bragg peak is over half a perfect crystal's. Glassy ones have 0.15 to 0.4 of it, and some lie between.", "The hybrid's gaps of these glasses can miss those of real films by about 2 eV either way. Silica's is 9.9 eV against a measured 8.9 (Afanas'ev and Stesmans, 2000).", "The quick quench leaves defects in some films, such as molecules of water, or silicon with under four anions."], "this_stack": {"electron_barrier_ev": 0.16, "hole_barrier_ev": 2.697, "r2scan_gap_at_one_k_point_ev": 1.373}, "mean_of_all_stacks": {"electron_barrier_ev": 0.052, "hole_barrier_ev": 2.803, "percent_with_a_gap": 100.0}, "partly_crystallised": false, "strongest_bragg_peak_of_the_cations": 0.261, "closest_pair_across_without_hydrogen": {"atoms": "Se–O", "angstrom": 2.97}, "hydrogens_on_no_anion": 0, "oxygens_with_two_or_more_hydrogens": 0, "quench_ps": 14.4, "structure_from_learned_potential": {"lattice_angstrom": [[11.46, 0.0, 0.0], [-5.73, 9.924, 0.0], [0.0, 0.0, 25.468]], "sites_fractional": [["Mo", 0.1713, 0.6721, 0.0646], ["Se", 0.8381, 0.3378, 0.0007], ["Se", 0.8395, 0.3409, 0.1308], ["Mo", 0.3393, 0.0069, 0.0648], ["Se", 0.0045, 0.6719, 0.9995], ["Se", 0.0033, 0.6709, 0.1286], ["Mo", 0.1722, 0.174, 0.0644], ["Se", 0.838, 0.8397, 0.0001], ["Se", 0.8394, 0.8386, 0.1303], ["Mo", 0.3388, 0.5064, 0.065], ["Se", 0.0046, 0.1728, 1.0], ["Se", 0.0069, 0.1734, 0.1305], ["Mo", 0.5063, 0.8397, 0.0653], ["Se", 0.1712, 0.5051, 0.0], ["Se", 0.172, 0.5069, 0.1299], ["Mo", 0.5056, 0.3399, 0.065], ["Se", 0.1723, 0.0062, 0.9997], ["Se", 0.1714, 0.0071, 0.1286], ["Mo", 0.672, 0.6724, 0.0651], ["Se", 0.3397, 0.3407, 0.9998], ["Se", 0.3383, 0.3396, 0.1296], ["Mo", 0.8399, 0.0066, 0.0659], ["Se", 0.5058, 0.6732, 0.0002], ["Se", 0.5055, 0.6727, 0.13], ["Mo", 0.6725, 0.1741, 0.0664], ["Se", 0.3398, 0.8397, 1.0], ["Se", 0.3385, 0.8391, 0.1292], ["Mo", 0.8373, 0.5046, 0.0645], ["Se", 0.5071, 0.1736, 0.0004], ["Se", 0.5037, 0.1729, 0.1305], ["Mo", 0.0047, 0.8388, 0.0646], ["Se", 0.6714, 0.5062, 0.9997], ["Se", 0.672, 0.506, 0.1299], ["Mo", 0.005, 0.339, 0.0655], ["Se", 0.6739, 0.009, 0.0022], ["Se", 0.6723, 0.0058, 0.1309], ["O", 0.4792, 0.6161, 0.6934], ["Ti", 0.8505, 0.7465, 0.8065], ["O", 0.6925, 0.6919, 0.3431], ["O", 0.9211, 0.7206, 0.3903], ["O", 0.986, 0.5162, 0.4981], ["O", 0.9907, 0.9951, 0.4126], ["Ti", 0.8311, 0.8911, 0.6911], ["O", 0.5864, 0.4875, 0.6545], ["O", 0.4697, 0.4884, 0.443], ["Ti", 0.711, 0.8443, 0.5207], ["O", 0.6451, 0.6991, 0.5607], ["O", 0.6203, 0.9143, 0.5602], ["O", 0.5147, 0.9538, 0.7002], ["O", 0.2259, 0.2537, 0.4126], ["O", 0.6931, 0.1261, 0.6287], ["O", 0.6668, 0.9208, 0.4542], ["O", 0.7305, 0.4419, 0.3014], ["Ti", 0.373, 0.9877, 0.5444], ["O", 0.952, 0.2457, 0.5815], ["O", 0.7111, 0.7242, 0.4536], ["O", 0.7379, 0.2147, 0.3146], ["O", 0.21, 0.287, 0.5905], ["O", 0.8363, 0.1152, 0.8462], ["Ta", 0.4632, 0.5844, 0.7639], ["Ti", 0.108, 0.7815, 0.2893], ["O", 0.777, 0.3004, 0.5055], ["Ti", 0.9879, 0.5133, 0.7068], ["O", 0.7047, 0.4951, 0.5079], ["O", 0.4877, 0.2638, 0.4568], ["Ti", 0.0577, 0.8823, 0.4102], ["O", 0.8229, 0.3488, 0.8741], ["Ti", 0.6125, 0.1101, 0.7429], ["O", 0.9393, 0.1441, 0.283], ["O", 0.3913, 0.7563, 0.6284], ["Ti", 0.6195, 0.4112, 0.7136], ["O", 0.799, 0.7398, 0.6412], ["O", 0.565, 0.2287, 0.6939], ["Ti", 0.9658, 0.7614, 0.6293], ["O", 0.2535, 0.8719, 0.7233], ["O", 0.388, 0.717, 0.7633], ["Ti", 0.9162, 0.1671, 0.7706], ["Ti", 0.9002, 0.3377, 0.4496], ["O", 0.8882, 0.9425, 0.535], ["O", 0.2783, 0.0678, 0.5235], ["Ta", 0.8022, 0.4168, 0.8087], ["Ti", 0.36, 0.5606, 0.4503], ["O", 0.4102, 0.7197, 0.495], ["Ti", 0.2036, 0.2653, 0.7498], ["O", 0.299, 0.4363, 0.7839], ["O", 0.8292, 0.8637, 0.8504], ["O", 1.0, 0.6653, 0.6726], ["O", 0.7948, 0.4828, 0.7295], ["Ti", 0.1174, 0.3449, 0.5518], ["O", 0.8052, 0.5745, 0.8318], ["Ti", 0.6433, 0.5359, 0.4494], ["Ti", 0.7988, 0.6192, 0.3393], ["O", 0.9275, 0.2086, 0.3959], ["O", 0.1389, 0.6551, 0.3202], ["O", 0.6081, 0.9982, 0.7967], ["O", 0.3171, 0.3221, 0.6933], ["O", 0.1427, 0.7299, 0.4345], ["O", 0.2776, 0.4748, 0.5098], ["Ti", 0.6642, 0.2937, 0.3545], ["Ti", 0.335, 0.6264, 0.5695], ["O", 0.946, 0.4583, 0.3953], ["Ti", 0.3706, 0.3599, 0.6267], ["Ti", 0.5727, 0.9341, 0.626], ["O", 0.0243, 0.2977, 0.481], ["O", 0.2447, 0.7966, 0.5393], ["O", 0.9257, 0.6972, 0.2863], ["O", 0.1671, 0.5138, 0.5851], ["O", 0.0104, 0.9065, 0.6892], ["Ti", 0.6032, 0.6553, 0.6331], ["O", 0.4905, 0.7242, 0.4001], ["O", 0.6094, 0.8909, 0.8959], ["Ta", 0.6916, 0.9057, 0.8296], ["O", 0.4312, 0.2491, 0.6108], ["O", 0.1737, 0.6002, 0.7015], ["O", 0.2607, 0.0326, 0.42], ["Ti", 0.1171, 0.5973, 0.3877], ["Ti", 0.5722, 0.2146, 0.6185], ["O", 0.4212, 0.5414, 0.5988], ["Ti", 0.1339, 0.9316, 0.7401], ["O", 0.0308, 0.8272, 0.7929], ["O", 0.834, 0.9881, 0.7599], ["Ti", 0.8224, 0.4679, 0.5452], ["O", 0.4224, 0.9151, 0.3882], ["O", 0.7261, 0.9516, 0.3505], ["O", 0.9401, 0.3819, 0.6633], ["O", 0.046, 0.2366, 0.7191], ["O", 0.7282, 0.376, 0.6025], ["Ti", 0.4898, 0.8628, 0.4468], ["O", 0.4778, 0.0021, 0.4825], ["O", 0.5512, 0.4755, 0.7627], ["Ti", 0.8272, 0.1279, 0.336], ["Ti", 0.3515, 0.0022, 0.3579], ["O", 0.0432, 0.8468, 0.4866], ["O", 0.4866, 0.1774, 0.348], ["O", 0.6925, 0.4708, 0.3919], ["Ta", 0.3337, 0.7677, 0.7048], ["O", 0.6533, 0.8358, 0.6582], ["O", 0.2242, 0.5291, 0.4056], ["O", 0.2035, 0.1059, 0.7601], ["O", 0.5826, 0.7201, 0.8128], ["O", 0.7793, 0.7481, 0.7455], ["O", 0.886, 0.0476, 0.6564], ["O", 0.3364, 0.9224, 0.29], ["O", 0.9602, 0.4346, 0.7774], ["O", 0.5427, 0.179, 0.5451], ["O", 0.1491, 0.9108, 0.3421], ["O", 0.6396, 0.2636, 0.7889], ["O", 0.7091, 0.2335, 0.4163], ["Ti", 0.8757, 0.2009, 0.6451], ["O", 0.1305, 0.1505, 0.498], ["Ti", 0.6711, 0.8007, 0.3918], ["O", 0.7883, 0.1822, 0.7283], ["Ti", 0.3021, 0.1779, 0.4598], ["O", 0.0805, 0.231, 0.816], ["Ti", 0.0568, 0.1782, 0.4342], ["Ti", 0.0827, 0.7053, 0.5067], ["O", 0.4405, 0.0027, 0.6097], ["O", 0.9459, 0.6528, 0.5653], ["O", 0.145, 0.8295, 0.2202], ["O", 0.0919, 0.9181, 0.5935], ["Ti", 0.0646, 0.9807, 0.5342], ["Ti", 0.5944, 0.1955, 0.4787], ["H", 0.7773, 0.4364, 0.271], ["H", 0.393, 0.8826, 0.2871], ["H", 0.2399, 0.8919, 0.2158], ["H", 0.9706, 0.0821, 0.2756], ["H", 0.119, 0.3215, 0.8297], ["H", 0.9142, 0.1249, 0.8648], ["H", 0.8161, 0.261, 0.8758], ["H", 0.5612, 0.9387, 0.9011]]}, "structure_after_r2scan": {"lattice_angstrom": [[11.46, 0.0, 0.0], [-5.73, 9.924, 0.0], [0.0, 0.0, 25.468]], "sites_fractional": [["Mo", 0.1338, 0.735, 0.0534], ["Se", 0.801, 0.4035, 0.9888], ["Se", 0.8012, 0.403, 0.1192], ["Mo", 0.3019, 0.0699, 0.0532], ["Se", 0.9675, 0.7355, 0.988], ["Se", 0.9675, 0.7348, 0.1189], ["Mo", 0.1345, 0.235, 0.0536], ["Se", 0.8028, 0.9018, 0.9891], ["Se", 0.8017, 0.902, 0.1191], ["Mo", 0.2999, 0.568, 0.0541], ["Se", 0.9681, 0.2355, 0.9884], ["Se", 0.9682, 0.2355, 0.119], ["Mo", 0.4683, 0.9015, 0.0532], ["Se", 0.1338, 0.5681, 0.9883], ["Se", 0.1334, 0.5689, 0.1192], ["Mo", 0.4679, 0.4026, 0.0535], ["Se", 0.1344, 0.0686, 0.9881], ["Se", 0.1354, 0.0687, 0.119], ["Mo", 0.6343, 0.7354, 0.0538], ["Se", 0.3007, 0.4022, 0.9885], ["Se", 0.3009, 0.4015, 0.119], ["Mo", 0.8021, 0.0688, 0.0538], ["Se", 0.4658, 0.7325, 0.9889], ["Se", 0.4675, 0.7354, 0.1191], ["Mo", 0.6345, 0.237, 0.0539], ["Se", 0.3013, 0.902, 0.9881], ["Se", 0.3027, 0.903, 0.1174], ["Mo", 0.801, 0.5695, 0.0536], ["Se", 0.4685, 0.2367, 0.9881], ["Se", 0.4676, 0.2361, 0.1189], ["Mo", 0.9687, 0.9019, 0.0539], ["Se", 0.6346, 0.5695, 0.9881], ["Se", 0.6344, 0.5689, 0.119], ["Mo", 0.9674, 0.4021, 0.0537], ["Se", 0.6356, 0.0711, 0.9893], ["Se", 0.6347, 0.0689, 0.1187], ["O", 0.495, 0.6067, 0.6981], ["Ti", 0.8634, 0.7294, 0.8092], ["O", 0.6923, 0.6659, 0.3514], ["O", 0.9181, 0.6992, 0.3976], ["O", 0.9888, 0.5017, 0.4992], ["O", 0.0017, 0.9818, 0.4189], ["Ti", 0.8433, 0.8751, 0.6944], ["O", 0.5979, 0.4726, 0.6573], ["O", 0.4903, 0.4794, 0.4436], ["Ti", 0.7168, 0.8295, 0.5229], ["O", 0.6493, 0.6853, 0.5639], ["O", 0.6279, 0.9031, 0.561], ["O", 0.5279, 0.9349, 0.7022], ["O", 0.234, 0.2417, 0.4176], ["O", 0.7045, 0.1089, 0.6322], ["O", 0.6649, 0.9048, 0.4565], ["O", 0.7333, 0.4229, 0.3039], ["Ti", 0.379, 0.9728, 0.5482], ["O", 0.963, 0.2224, 0.5823], ["O", 0.7234, 0.7213, 0.4578], ["O", 0.7476, 0.1979, 0.3178], ["O", 0.2172, 0.2639, 0.5982], ["O", 0.8527, 0.0995, 0.848], ["Ta", 0.4778, 0.5683, 0.7688], ["Ti", 0.1153, 0.7617, 0.2916], ["O", 0.7821, 0.2857, 0.5081], ["Ti", 0.0079, 0.4994, 0.7077], ["O", 0.7145, 0.4863, 0.5096], ["O", 0.491, 0.2432, 0.4604], ["Ti", 0.0615, 0.8617, 0.4146], ["O", 0.8477, 0.3352, 0.8733], ["Ti", 0.6304, 0.0964, 0.7453], ["O", 0.9557, 0.1266, 0.2892], ["O", 0.4062, 0.7385, 0.6295], ["Ti", 0.632, 0.396, 0.7157], ["O", 0.8091, 0.7216, 0.6443], ["O", 0.5798, 0.2124, 0.6968], ["Ti", 0.9759, 0.7447, 0.6328], ["O", 0.2662, 0.851, 0.7251], ["O", 0.3955, 0.696, 0.768], ["Ti", 0.9335, 0.1496, 0.7736], ["Ti", 0.9065, 0.324, 0.4525], ["O", 0.894, 0.9278, 0.5382], ["O", 0.2829, 0.0544, 0.527], ["Ta", 0.8205, 0.4039, 0.8096], ["Ti", 0.3682, 0.5377, 0.4535], ["O", 0.4129, 0.6939, 0.4987], ["Ti", 0.2223, 0.2473, 0.7563], ["O", 0.3164, 0.4192, 0.7901], ["O", 0.8428, 0.8458, 0.8525], ["O", 0.0139, 0.6517, 0.6767], ["O", 0.8068, 0.4649, 0.7312], ["Ti", 0.13, 0.316, 0.5533], ["O", 0.8172, 0.5567, 0.8341], ["Ti", 0.6649, 0.5346, 0.4497], ["Ti", 0.804, 0.5989, 0.3433], ["O", 0.9335, 0.1915, 0.3992], ["O", 0.1475, 0.6379, 0.324], ["O", 0.6245, 0.9808, 0.7967], ["O", 0.3378, 0.3093, 0.6996], ["O", 0.1467, 0.7166, 0.4372], ["O", 0.2953, 0.4453, 0.5129], ["Ti", 0.6705, 0.2745, 0.357], ["Ti", 0.3455, 0.603, 0.572], ["O", 0.9535, 0.4427, 0.3969], ["Ti", 0.3806, 0.3399, 0.632], ["Ti", 0.582, 0.9162, 0.628], ["O", 0.0313, 0.2861, 0.4832], ["O", 0.2517, 0.7835, 0.5418], ["O", 0.9322, 0.6827, 0.2926], ["O", 0.1759, 0.4908, 0.5833], ["O", 0.0209, 0.8884, 0.6923], ["Ti", 0.6118, 0.6391, 0.6366], ["O", 0.4927, 0.7056, 0.4033], ["O", 0.6309, 0.8894, 0.8974], ["Ta", 0.7049, 0.8884, 0.8319], ["O", 0.4428, 0.2303, 0.6156], ["O", 0.1914, 0.5822, 0.6996], ["O", 0.2651, 0.0159, 0.4236], ["Ti", 0.1242, 0.5818, 0.3912], ["Ti", 0.5837, 0.1956, 0.6215], ["O", 0.4295, 0.5193, 0.6039], ["Ti", 0.1472, 0.9116, 0.7422], ["O", 0.0429, 0.8081, 0.7946], ["O", 0.8465, 0.9709, 0.7627], ["Ti", 0.8291, 0.4535, 0.5471], ["O", 0.4201, 0.8918, 0.3909], ["O", 0.7318, 0.9347, 0.3532], ["O", 0.9546, 0.3645, 0.6642], ["O", 0.0681, 0.2217, 0.7246], ["O", 0.7371, 0.3592, 0.6045], ["Ti", 0.4873, 0.8402, 0.4499], ["O", 0.478, 0.9819, 0.4851], ["O", 0.5664, 0.4601, 0.7659], ["Ti", 0.8368, 0.1111, 0.3388], ["Ti", 0.3516, 0.9831, 0.3617], ["O", 0.0494, 0.8318, 0.4914], ["O", 0.4925, 0.1569, 0.3521], ["O", 0.7042, 0.4498, 0.3956], ["Ta", 0.3511, 0.7503, 0.7079], ["O", 0.6696, 0.8239, 0.6593], ["O", 0.2287, 0.5119, 0.4117], ["O", 0.2205, 0.085, 0.7629], ["O", 0.591, 0.7005, 0.8193], ["O", 0.787, 0.7324, 0.7489], ["O", 0.9033, 0.0359, 0.6615], ["O", 0.3312, 0.91, 0.2918], ["O", 0.9818, 0.4297, 0.7778], ["O", 0.5508, 0.1589, 0.5479], ["O", 0.1495, 0.8882, 0.347], ["O", 0.6589, 0.2463, 0.7915], ["O", 0.7145, 0.2148, 0.4194], ["Ti", 0.888, 0.1846, 0.6465], ["O", 0.1367, 0.1446, 0.5045], ["Ti", 0.6736, 0.7851, 0.395], ["O", 0.8076, 0.1688, 0.7314], ["Ti", 0.3083, 0.1618, 0.464], ["O", 0.0974, 0.2061, 0.8206], ["Ti", 0.0634, 0.1645, 0.438], ["Ti", 0.0894, 0.6914, 0.5098], ["O", 0.4492, 0.9859, 0.6131], ["O", 0.956, 0.6366, 0.569], ["O", 0.1377, 0.7833, 0.221], ["O", 0.0985, 0.9035, 0.5967], ["Ti", 0.0712, 0.9686, 0.5383], ["Ti", 0.599, 0.1757, 0.4807], ["H", 0.7756, 0.4173, 0.2721], ["H", 0.3951, 0.8818, 0.2827], ["H", 0.2269, 0.8479, 0.2085], ["H", 0.9843, 0.0635, 0.2796], ["H", 0.133, 0.2887, 0.8405], ["H", 0.926, 0.1076, 0.8696], ["H", 0.8369, 0.2459, 0.8769], ["H", 0.6221, 0.965, 0.9096]]}, "definitions": "The barrier for holes is the channel's valence edge less the insulator's, and that for electrons is the insulator's conduction edge less the channel's. By our own rule, the glass's valence edge passes over one filled level for every 20 anions, which in oxides usually puts it 0.2 to 0.7 eV under the highest, and with nitrogen can put it further. Its conduction edge passes over up to as many empty levels that are spread over fewer than ten atoms.", "run_times": ["r²SCAN and HSE06 on the channel in our DFT code, 2 runs (3 to 12 atoms): 10 to 58 s each on 16 vCPUs (AMD EPYC).", "melt, quench and vibrations of the glass with PET-MAD, 6 runs (107 atoms): 2,342 to 2,543 s each on 4 vCPUs (AMD EPYC).", "r²SCAN relaxation of the glass in our DFT code, 6 runs (107 atoms): 296 to 766 s each on 16 vCPUs (AMD EPYC).", "levels of the glass in our DFT code, once with HSE06 and twice with dielectric-dependent PBE0, 6 runs (107 atoms): 340 to 568 s each on 16 vCPUs (AMD EPYC, Intel Xeon).", "melt and quench of the film with PET-MAD, 16 runs (134 atoms): 2,154 to 2,543 s each on 4 vCPUs (AMD EPYC, Intel Xeon).", "relaxation of the sheet on the film with PET-MAD and D3, 16 runs (170 atoms): 380 to 1,174 s each on 4 vCPUs (AMD EPYC, Intel Xeon).", "r²SCAN+rVV10 relaxation of the stack in our DFT code, 16 runs (170 atoms): 89 to 233 s each on 16 vCPUs (AMD EPYC, Intel Xeon)."]}